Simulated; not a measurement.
{"formula": "Mg2Pd9Te", "space_group": "P4/mmm", "property": "Bader charges", "method": {"name": "r²SCAN, with Bader's analysis of the density", "program": "our DFT code", "known_error": "In our tests on over 100 crystals, our DFT code's and VASP's mean charges of an element differed by 0.01 e in the median, and by about 0.3 e at most, in perchlorates, where our DFT code's match a calculation with all the electrons."}, "notes": ["Sites are numbered by element in the order of the structure's list, and are given only where an element's atoms differ by 0.05 e or more.", "A Bader charge is not an oxidation state: in a salt it's usually smaller, and in an alloy it also counts how the atoms share the space.", "Our own script averages the atoms' charges, and gives any maximum of the density on a bond between two like atoms of a non-metal or metalloid to those atoms.", "Electrons between the atoms, as in an electride, count as an atom's unless the density has a maximum there.", "The values leave out spin–orbit coupling."], "structure": {"cell": {"a": 3.967, "c": 11.942}, "sites": [["Mg", "2g", 0, 0, 0.3393], ["Pd", "1c", 0.5, 0.5, 0], ["Pd", "2e", 0, 0.5, 0.5], ["Pd", "2h", 0.5, 0.5, 0.3356], ["Pd", "4i", 0, 0.5, 0.1721], ["Te", "1a", 0, 0, 0]], "relaxed_in": "r²SCAN", "starting_structure": "a calculated one from the Alexandria database"}, "values": {"mean_charges_e": {"Mg": 1.62, "Pd": -0.4, "Te": 0.4}, "charges_of_unlike_sites_e": {"Pd1": -0.14, "Pd2": -0.56, "Pd3": -0.53, "Pd4": -0.33}, "mean_basin_volumes_Å3": {"Mg": 5.4, "Pd": 17.6, "Te": 18.4}}, "ground_state": {"method": "r²SCAN", "program": "our DFT code", "energy_above_hull_meV_per_atom": 53, "magnetic_order": "none"}, "run_times": {"this_property": ["Our DFT code, r²SCAN single point with Bader charges (12 atoms, 486 k-points): 68 s on 4 vCPUs (Intel Xeon)."]}}